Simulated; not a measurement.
{"series": "added HX (2.9 per nm², or 2/3 for each (1×1) cell of the unreconstructed face), on Ge(110), with one H on each top Ge atom", "what_changes": "the halogen X", "about": "These values are gathered from the members' own records, and the series may have further members that aren't given here. A pair of members is compared in the methods that have both. The methods disagree on it if two put it in opposite orders, each by more than any stated margin, and it's otherwise too close to tell if one is within that margin. Signs are counted likewise. A percentage is null where the mean size is within the margin. Agreement between methods doesn't show that they're right.", "quantities": [{"quantity": "the mean energy of HX(g) → HX(surface, split or whole), in eV", "methods_and_checks": ["r²SCAN+rVV10, on the lowest structures that a search on learned potentials and DFT's relaxations found. A mean or a change counts from the starting surface. RPBE, rev-vdW-DF2 and HSE06 are single points on the r²SCAN+rVV10 structures and lattice, and of those only rev-vdW-DF2 has dispersion. The cell keeps the untreated lattice, so a modified layer can be strained. Energies have no zero-point, thermal or spin–orbit terms, and none is a barrier. Against measurements, r²SCAN+rVV10 overbound atoms on metals by a mean 12% of their bonds (28% for halogens), where RPBE erred by 5%, and its shifts of levels were off by 38%. Both missed our marks. No binding energy was checked on a semiconductor."], "members": [{"member": "F", "note": "Back bonds broken in the cell: 1. Added atoms that lie beneath a neighbour, other than H on N, O or a halogen: 0. Atoms other than H, N, O, S and halogens that lie over 1.2 Å from the starting places that they best match: 1 Ge (up to 1.3 Å). Still whole: 3 of the 4 HF. A whole HF that only dispersion holds didn't count, and might be lower.", "r²SCAN+rVV10": -0.34, "RPBE": -0.12, "rev-vdW-DF2": -0.31, "HSE06": -0.21}, {"member": "Cl", "note": "Back bonds broken in the cell: 3. Added atoms that lie beneath a neighbour, other than H on N, O or a halogen: 0. Atoms other than H, N, O, S and halogens that lie over 1.2 Å from the starting places that they best match: 2 Ge (up to 4.9 Å; 2 lifted by over 1.5 Å, and at most 3.9). Still whole: 1 of the 4 HCl.", "r²SCAN+rVV10": -0.33, "RPBE": -0.01, "rev-vdW-DF2": -0.3, "HSE06": -0.13}], "agreement": {"margin": 0.03, "all methods": {"on_each_member's_sign": {"agree": 1, "disagree": 0, "too_close_to_tell": 1}, "on_each_pair's_order": {"agree": 0, "disagree": 0, "too_close_to_tell": 1}}, "RPBE against r²SCAN+rVV10": {"on_each_member's_sign": {"agree": 1, "disagree": 0, "too_close_to_tell": 1}, "on_each_pair's_order": {"agree": 0, "disagree": 0, "too_close_to_tell": 1}, "mean_difference": 0.27, "mean_absolute_difference_as_percent_of_the_mean_size": 80.6, "mean_absolute_difference_in_changes_between_members_as_percent_of_their_mean_size": null}, "rev-vdW-DF2 against r²SCAN+rVV10": {"on_each_member's_sign": {"agree": 2, "disagree": 0}, "on_each_pair's_order": {"agree": 0, "disagree": 0, "too_close_to_tell": 1}, "mean_difference": 0.03, "mean_absolute_difference_as_percent_of_the_mean_size": 9.0, "mean_absolute_difference_in_changes_between_members_as_percent_of_their_mean_size": null}, "HSE06 against r²SCAN+rVV10": {"on_each_member's_sign": {"agree": 2, "disagree": 0}, "on_each_pair's_order": {"agree": 0, "disagree": 0, "too_close_to_tell": 1}, "mean_difference": 0.165, "mean_absolute_difference_as_percent_of_the_mean_size": 49.3, "mean_absolute_difference_in_changes_between_members_as_percent_of_their_mean_size": null}}}, {"quantity": "the rise of the vacuum level over the slab's inside, in eV", "methods_and_checks": ["r²SCAN+rVV10, on the lowest structures that a search on learned potentials and DFT's relaxations found. A mean or a change counts from the starting surface. RPBE, rev-vdW-DF2 and HSE06 are single points on the r²SCAN+rVV10 structures and lattice, and of those only rev-vdW-DF2 has dispersion. The cell keeps the untreated lattice, so a modified layer can be strained. Energies have no zero-point, thermal or spin–orbit terms, and none is a barrier. Against measurements, r²SCAN+rVV10 overbound atoms on metals by a mean 12% of their bonds (28% for halogens), where RPBE erred by 5%, and its shifts of levels were off by 38%. Both missed our marks. No binding energy was checked on a semiconductor. A rebuilt layer's shift of levels depends on the structure that its search ended in, which all the methods share. In 76 such layers a second search moved it by a mean 22% (0.24 eV) in r²SCAN+rVV10, and by up to 2 eV, with a change of sign. It moved 78 plain overlayers' shifts by a mean 4%, and seven of those by 0.05 to 0.5 eV."], "members": [{"member": "F", "r²SCAN+rVV10": 0.68, "RPBE": 0.66, "rev-vdW-DF2": 0.66, "HSE06": 0.7}, {"member": "Cl", "r²SCAN+rVV10": 0.69, "RPBE": 0.67, "rev-vdW-DF2": 0.66, "HSE06": 0.72}], "agreement": {"margin": 0.03, "all methods": {"on_each_member's_sign": {"agree": 2, "disagree": 0}, "on_each_pair's_order": {"agree": 0, "disagree": 0, "too_close_to_tell": 1}}, "RPBE against r²SCAN+rVV10": {"on_each_member's_sign": {"agree": 2, "disagree": 0}, "on_each_pair's_order": {"agree": 0, "disagree": 0, "too_close_to_tell": 1}, "mean_difference": -0.02, "mean_absolute_difference_as_percent_of_the_mean_size": 2.9, "mean_absolute_difference_in_changes_between_members_as_percent_of_their_mean_size": null}, "rev-vdW-DF2 against r²SCAN+rVV10": {"on_each_member's_sign": {"agree": 2, "disagree": 0}, "on_each_pair's_order": {"agree": 0, "disagree": 0, "too_close_to_tell": 1}, "mean_difference": -0.025, "mean_absolute_difference_as_percent_of_the_mean_size": 3.6, "mean_absolute_difference_in_changes_between_members_as_percent_of_their_mean_size": null}, "HSE06 against r²SCAN+rVV10": {"on_each_member's_sign": {"agree": 2, "disagree": 0}, "on_each_pair's_order": {"agree": 0, "disagree": 0, "too_close_to_tell": 1}, "mean_difference": 0.025, "mean_absolute_difference_as_percent_of_the_mean_size": 3.6, "mean_absolute_difference_in_changes_between_members_as_percent_of_their_mean_size": null}}}]}